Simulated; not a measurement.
{"material": "amorphous SiO₂/largely crystalline HfO₂ with an oxide layer of 75% Lu and 25% Zr", "family": "dipole layers between amorphous silica and largely crystalline hafnia", "design": {"dopant": "Lu", "codopant": "Zr", "share": 25}, "added_cations_1e14_per_cm2": {"Lu": 5.44, "Zr": 1.81}, "method": "Learned potentials made this structure. NEP89 quenched the two films, and PET-MAD relaxed them, and then, with every mass set to 25 u, melted the middle of the stack at 5000 K, held it at 3200 K for 4.5 ps, cooled it to 1400 K in 9 ps and then to 100 K, and relaxed it. r²SCAN at 500 eV (PAW, Γ point, dipole correction) then relaxed it for up to 12 steps, towards 0.12 eV/Å. Atoms tagged 0 stayed where the potentials put them, and those tagged 2 moved as one body. The undoped stacks' and crystalline oxides' values were calculated beforehand in the DFT code, with the same PAW files. A threshold shift is the vacuum step of a blank, which is the same stack with a layer of HfO₂, less this stack's.", "check_against_measurements": "This method missed its check: for six elements, differences between mean shifts were 0.32 V off, where 0.25 was allowed and predicting no change gives 0.44. That supports a large change's direction, and not its size. The other quantities are unchecked. No measured shift was compared for Lu. No measured shift was compared for Zr.", "limits": "There is no silicon channel, gate metal or fixed charge, and the layer was put at the interface by hand. The potentials have no explicit long-range electrostatics. PET-MAD's energies favour large dipoles more than r²SCAN's do, so it probably exaggerates differences between layers. The slab's free faces can set its gap. The melt's height is fixed by an assumed volume for each oxide, which the added thickness mostly repeats.", "note": "This is one small glass. Its step scatters from glass to glass by 0.6 to 1.2 V, depending on the layer, so only the mean of many is a prediction. A state's shares are as the DFT code divides it among the atoms, and another division would give other shares.", "zero_of_the_shifts": "The blank only adds HfO₂ to HfO₂, which should shift nothing, yet its vacuum step lies 0.26 ± 0.05 V from that of the stack with no layer, for an unknown cause. So the zero of these shifts is unsure by about that much, and those from the blank were mostly more negative than the measured ones. This layer's mean shift is negative from the blank and positive from the stack with no layer, so the calculation doesn't show which way it moves a threshold.", "threshold_shift_of_all_cells_V": {"mean": -0.255, "standard_error": 0.071, "cells": 127, "mean_from_the_stack_with_no_layer": 0.009}, "r2SCAN": {"vacuum_step_hafnia_less_silica_eV": -0.123, "slab_gap_eV": 3.772, "highest_filled_state_shares": {"O": 0.9, "Si": 0.02, "Hf": 0.0, "Lu": 0.07, "Zr": 0.0}, "lowest_empty_state_shares": {"O": 0.68, "Si": 0.31, "Hf": 0.0, "Lu": 0.0, "Zr": 0.0}, "threshold_shift_V": -1.738, "largest_force_left_eV_per_angstrom": 0.127, "dopants": {"Lu": {"effective_coordination_number": 5.71, "oxygen_bond_angstrom": 2.229, "share_of_its_oxygens_on_Si": 0.5, "share_of_its_oxygens_on_Hf": 0.42}, "Zr": {"effective_coordination_number": 5.28, "oxygen_bond_angstrom": 2.088, "share_of_its_oxygens_on_Si": 0.3, "share_of_its_oxygens_on_Hf": 0.5}}, "Si_O_Si_bridges": 41, "oxygens_on_one_Si": 13, "O_O_bonds": 0}, "structure_from_the_learned_potentials": {"cell_angstrom": [10.5, 10.5, 29.0], "elements": "O O O O Si O Si O O O O O Si O O Si Si Si O Si Si O O O Si O Si O O Si O O O Si O O O O O Si Si O O Si O O O O O Si Si O O O O O O Si Si O Si O O O Si Si O O Si O O Si O Hf Hf O O O O O O O O O O O O Hf O O Hf Hf O O O Hf Hf O O Hf O Hf Hf O Hf Hf Hf Hf O O Hf O Hf O O O O O O O O O O Hf O O O O Hf Hf Hf Hf O O O O Hf O Hf O O Hf O O Lu Lu O O O Lu O Lu O Lu O O O O O O Zr Zr Lu O O", "tags": "010011110010000101000110111100010010000011101100100010111111000110101101212112222211122112221222111211121121112222121111211121222112122222212111111111111111111111111", "positions_angstrom": [[7.958, 3.794, 7.648], [6.203, 8.454, 9.982], [5.118, 6.359, 5.348], [9.864, 5.05, 6.098], [3.025, 9.382, 9.635], [0.644, 3.197, 9.765], [3.198, 3.609, 11.241], [7.76, 6.907, 13.076], [9.252, 0.925, 7.8], [0.346, 1.408, 5.667], [2.07, 4.392, 12.144], [6.62, 9.999, 7.662], [1.799, 3.466, 8.611], [5.679, 4.941, 7.437], [5.818, 0.955, 5.489], [0.379, 7.586, 12.132], [1.825, 1.175, 6.344], [5.221, 8.628, 11.321], [1.164, 7.209, 6.555], [4.845, 2.131, 6.04], [5.746, 4.946, 5.804], [6.414, 3.658, 9.699], [5.671, 10.127, 11.783], [1.703, 10.051, 6.35], [1.91, 0.804, 11.759], [3.718, 8.362, 10.677], [8.45, 6.086, 11.933], [10.205, 3.311, 12.532], [5.318, 7.782, 7.678], [0.31, 5.913, 7.129], [3.46, 8.271, 6.003], [1.912, 7.477, 12.634], [8.858, 8.914, 8.829], [5.643, 9.071, 8.611], [7.446, 9.509, 18.111], [2.117, 8.838, 8.429], [7.311, 4.863, 5.34], [4.976, 3.59, 5.288], [1.847, 2.175, 7.632], [2.095, 8.552, 6.83], [9.464, 7.488, 9.485], [10.301, 8.728, 13.135], [7.524, 0.417, 9.977], [9.296, 1.217, 6.17], [10.07, 6.142, 12.294], [3.096, 3.672, 9.552], [4.357, 10.012, 8.929], [9.771, 6.56, 8.155], [8.38, 6.72, 10.395], [6.4, 3.652, 8.121], [5.002, 7.804, 6.078], [8.697, 2.614, 5.594], [0.191, 7.893, 10.483], [8.28, 0.032, 5.621], [8.753, 2.717, 10.454], [8.199, 0.164, 12.575], [2.186, 10.443, 10.427], [8.336, 10.411, 8.731], [7.021, 0.556, 11.622], [0.087, 10.052, 15.56], [6.719, 10.214, 6.025], [3.318, 1.574, 5.766], [5.481, 2.404, 7.55], [1.776, 0.078, 13.171], [10.26, 2.718, 11.03], [8.514, 4.124, 6.152], [2.954, 2.038, 11.698], [6.064, 8.851, 5.4], [7.336, 3.333, 10.988], [4.507, 4.404, 11.677], [1.253, 4.799, 7.862], [4.143, 9.123, 16.191], [6.3, 2.454, 21.888], [8.9, 9.322, 19.595], [7.765, 2.451, 23.281], [3.235, 7.774, 15.862], [10.281, 5.789, 18.078], [1.047, 5.954, 21.891], [1.048, 9.458, 21.888], [1.05, 2.457, 21.898], [9.023, 9.467, 21.69], [3.811, 7.708, 23.647], [9.685, 0.702, 19.957], [7.768, 2.386, 17.958], [10.301, 4.148, 20.021], [6.617, 4.2, 23.71], [3.774, 9.468, 21.692], [8.686, 9.678, 16.36], [9.852, 4.488, 15.187], [3.81, 4.206, 23.658], [5.187, 7.702, 22.182], [7.77, 5.951, 23.28], [3.06, 10.283, 15.829], [1.372, 7.707, 23.7], [9.026, 2.455, 21.699], [5.181, 0.704, 22.18], [6.491, 4.206, 18.001], [2.492, 7.623, 19.766], [7.53, 4.293, 16.265], [10.431, 0.707, 22.183], [4.524, 0.674, 19.961], [6.328, 7.758, 18.436], [1.041, 7.757, 18.183], [6.623, 7.702, 23.706], [3.72, 5.942, 19.547], [3.547, 9.377, 19.52], [7.77, 9.456, 23.277], [3.893, 2.578, 19.446], [2.224, 2.123, 18.422], [9.919, 9.114, 17.896], [2.52, 5.954, 23.277], [6.297, 9.453, 21.891], [2.518, 2.455, 23.285], [9.057, 4.206, 23.654], [2.136, 3.921, 16.369], [1.366, 0.704, 23.709], [5.518, 9.065, 15.396], [10.259, 2.71, 17.711], [2.579, 4.258, 19.723], [5.093, 6.006, 17.917], [9.057, 0.704, 23.655], [10.252, 7.715, 19.974], [5.069, 4.295, 20.069], [8.906, 5.952, 19.59], [6.614, 0.704, 23.706], [2.366, 6.014, 17.906], [3.808, 0.707, 23.654], [1.369, 4.208, 23.712], [10.435, 7.707, 22.178], [9.059, 2.587, 19.483], [1.29, 4.109, 18.196], [10.434, 4.204, 22.186], [7.671, 7.684, 19.968], [9.024, 5.957, 21.694], [9.062, 7.708, 23.647], [3.777, 5.952, 21.694], [2.518, 9.459, 23.275], [3.774, 2.459, 21.699], [5.182, 4.2, 22.185], [7.713, 4.638, 11.838], [6.298, 5.95, 21.895], [8.901, 2.803, 16.169], [5.015, 7.751, 20.013], [7.764, 4.273, 19.636], [10.028, 0.467, 13.583], [1.534, 0.964, 16.707], [1.976, 9.641, 18.29], [8.417, 0.992, 15.467], [4.62, 9.001, 17.799], [6.254, 7.375, 14.364], [0.315, 1.208, 11.438], [3.561, 5.974, 12.789], [2.149, 5.563, 14.433], [1.525, 8.663, 14.617], [8.064, 7.986, 15.636], [5.166, 7.59, 12.52], [4.933, 3.029, 17.817], [0.465, 2.124, 14.984], [0.557, 7.427, 16.192], [7.685, 6.299, 17.908], [0.894, 3.926, 14.058], [3.305, 5.642, 16.018], [9.215, 6.242, 16.188], [4.81, 5.807, 14.691], [6.591, 2.119, 11.765]]}, "structure_after_r2SCAN": {"cell_angstrom": [10.5, 10.5, 29.0], "elements": "O O O O Si O Si O O O O O Si O O Si Si Si O Si Si O O O Si O Si O O Si O O O Si O O O O O Si Si O O Si O O O O O Si Si O O O O O O Si Si O Si O O O Si Si O O Si O O Si O Hf Hf O O O O O O O O O O O O Hf O O Hf Hf O O O Hf Hf O O Hf O Hf Hf O Hf Hf Hf Hf O O Hf O Hf O O O O O O O O O O Hf O O O O Hf Hf Hf Hf O O O O Hf O Hf O O Hf O O Lu Lu O O O Lu O Lu O Lu O O O O O O Zr Zr Lu O O", "tags": "010011110010000101000110111100010010000011101100100010111111000110101101212112222211122112221222111211121121112222121111211121222112122222212111111111111111111111111", "positions_angstrom": [[7.958, 3.794, 7.648], [6.355, 8.486, 9.908], [5.118, 6.359, 5.348], [9.864, 5.05, 6.098], [3.079, 9.259, 9.638], [0.626, 3.286, 9.722], [3.211, 3.592, 11.163], [8.041, 6.679, 13.38], [9.252, 0.925, 7.8], [0.346, 1.408, 5.667], [2.085, 4.379, 12.057], [6.62, 9.999, 7.662], [1.799, 3.466, 8.611], [5.679, 4.941, 7.437], [5.818, 0.955, 5.489], [0.483, 7.549, 11.966], [1.825, 1.175, 6.344], [5.357, 8.586, 11.217], [1.164, 7.209, 6.555], [4.845, 2.131, 6.04], [5.746, 4.946, 5.804], [6.398, 3.696, 9.696], [5.661, 10.11, 11.705], [1.703, 10.051, 6.35], [1.831, 0.815, 11.61], [3.899, 8.176, 10.522], [8.582, 6.044, 12.024], [10.248, 3.069, 12.466], [5.318, 7.782, 7.678], [0.31, 5.913, 7.129], [3.46, 8.271, 6.003], [2.038, 7.59, 12.375], [8.858, 8.914, 8.829], [5.643, 9.071, 8.611], [7.311, 9.921, 17.784], [2.117, 8.838, 8.429], [7.311, 4.863, 5.34], [4.976, 3.59, 5.288], [1.847, 2.175, 7.632], [2.095, 8.552, 6.83], [9.456, 7.482, 9.484], [10.299, 8.646, 12.912], [7.503, 0.46, 9.941], [9.296, 1.217, 6.17], [10.238, 6.045, 12.184], [3.121, 3.712, 9.484], [4.357, 10.012, 8.929], [9.771, 6.56, 8.155], [8.412, 6.807, 10.533], [6.4, 3.652, 8.121], [5.002, 7.804, 6.078], [8.697, 2.614, 5.594], [0.283, 7.819, 10.334], [8.28, 0.032, 5.621], [8.726, 2.753, 10.358], [8.194, 0.144, 12.506], [2.263, 10.172, 10.593], [8.348, 10.412, 8.741], [7.006, 0.566, 11.58], [-0.048, 10.312, 15.258], [6.719, 10.214, 6.025], [3.318, 1.574, 5.766], [5.481, 2.404, 7.55], [1.588, 0.332, 13.1], [10.236, 2.67, 10.897], [8.514, 4.124, 6.152], [2.906, 2.003, 11.447], [6.064, 8.851, 5.4], [7.334, 3.358, 10.968], [4.531, 4.346, 11.628], [1.253, 4.799, 7.862], [4.019, 9.349, 15.856], [6.154, 2.831, 21.518], [8.761, 9.704, 19.239], [7.619, 2.828, 22.91], [3.1, 7.996, 15.637], [10.104, 6.124, 17.719], [0.901, 6.331, 21.521], [0.902, 9.836, 21.518], [0.904, 2.834, 21.528], [8.877, 9.844, 21.32], [3.666, 8.085, 23.277], [9.524, 1.082, 19.591], [7.538, 2.768, 17.62], [10.146, 4.511, 19.674], [6.472, 4.577, 23.34], [3.629, 9.845, 21.321], [8.552, 10.037, 16.055], [9.755, 4.734, 14.848], [3.664, 4.583, 23.287], [5.042, 8.079, 21.811], [7.624, 6.328, 22.909], [2.961, 10.523, 15.5], [1.227, 8.084, 23.33], [8.88, 2.832, 21.328], [5.036, 1.081, 21.81], [6.349, 4.611, 17.629], [2.365, 7.985, 19.398], [7.413, 4.684, 15.906], [10.286, 1.084, 21.812], [4.399, 1.056, 19.575], [6.208, 8.146, 18.061], [0.894, 8.078, 17.86], [6.477, 8.079, 23.336], [3.576, 6.3, 19.203], [3.433, 9.739, 19.164], [7.624, 9.833, 22.907], [3.753, 2.962, 19.062], [2.067, 2.46, 18.108], [9.802, 9.485, 17.569], [2.374, 6.331, 22.907], [6.151, 9.83, 21.521], [2.372, 2.832, 22.915], [8.911, 4.583, 23.284], [1.93, 4.22, 16.06], [1.22, 1.081, 23.339], [5.368, 9.184, 15.029], [10.044, 3.094, 17.447], [2.441, 4.595, 19.416], [4.91, 6.407, 17.541], [8.911, 1.081, 23.285], [10.114, 8.07, 19.618], [4.943, 4.665, 19.692], [8.742, 6.33, 19.217], [6.468, 1.081, 23.336], [2.179, 6.298, 17.619], [3.662, 1.084, 23.283], [1.223, 4.585, 23.342], [10.289, 8.084, 21.808], [8.852, 2.965, 19.146], [1.099, 4.44, 17.929], [10.288, 4.581, 21.816], [7.531, 8.059, 19.593], [8.878, 6.334, 21.324], [8.916, 8.085, 23.277], [3.631, 6.329, 21.324], [2.373, 9.836, 22.905], [3.629, 2.836, 21.329], [5.036, 4.578, 21.815], [7.784, 4.635, 11.832], [6.153, 6.327, 21.525], [8.756, 3.158, 15.869], [4.883, 8.126, 19.644], [7.601, 4.661, 19.29], [9.954, 0.916, 13.442], [1.438, 1.172, 16.454], [1.842, 9.987, 17.956], [8.296, 1.353, 15.15], [4.513, 9.375, 17.45], [6.257, 7.412, 14.272], [0.281, 1.122, 11.05], [3.61, 6.034, 12.612], [2.124, 5.804, 14.194], [1.416, 8.884, 14.35], [7.898, 8.337, 15.452], [5.437, 7.474, 12.331], [4.666, 3.573, 17.379], [0.355, 2.391, 14.914], [0.421, 7.72, 15.891], [7.491, 6.63, 17.549], [0.906, 4.144, 13.954], [3.236, 5.858, 15.831], [9.098, 6.555, 15.734], [4.759, 5.925, 14.522], [6.61, 2.136, 11.754]]}, "run_times": ["melt and quench of 2 cells with the learned potential PET-MAD, 64 runs (165 atoms): 2,137 to 4,841 s each on 4 vCPUs (AMD EPYC, Intel Xeon).", "r²SCAN relaxation, 127 runs (165 atoms): 140 to 736 s each on 16 vCPUs (AMD EPYC, Intel Xeon).", "HSE06 single point, 4 runs (165 atoms): 404 to 910 s each on 16 vCPUs (AMD EPYC, Intel Xeon)."]}